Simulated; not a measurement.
{"formula": "MnOCl3", "space_group": "P4_2/mnm", "property": "magnetic ground state among collinear orders", "method": {"name": "r²SCAN+U+rVV10 (U = 1.7 eV on Mn)", "program": "dft", "known_error": "On oxides and halides with a U in our tests, it told rightly whether a magnet has a net moment or is an antiferromagnet in 158 of 184, missed measured ordered moments by 0.3 μB on average, and gave an order to 10 of 11 that really have none. Its competing phases and elements may have used any of our builds. Put on one zero, their energies agreed within 0.13 meV per atom in nine of ten, but about one magnetic run in fifty ended in another state."}, "notes": ["The moments are spins alone, and a site's is that within a sphere whose radius is about 0.4 of its atom's shortest bond.", "A label such as Cl1 counts that element's sites, in the structure's order.", "The polarisation is averaged over about 0.1 eV."], "caution": "Some of these results are doubtful; see the notes after them.", "values": {"magnetic_order": "ferromagnetic", "kind_of_order_is_decided_in_this_method": true, "net_moment_μB_per_formula_unit": 2.0, "magnetisation_T": 0.24, "site_moments_μB": {"Mn": 2.59, "O": -0.47, "Cl1": -0.19, "Cl2": -0.12}, "spin_polarisation_at_fermi_level_percent": 100, "whole_band_gap_of_the_insulating_spin_eV": 2.59, "list_of_orders": [{"order": "parallel spins", "energy_meV_per_magnetic_atom": 0}, {"order": "spins opposed in all of the Mn–Mn pairs at 3.57 Å, none at 3.59 Å and half at 6.16 Å", "energy_meV_per_magnetic_atom": 10.7}, {"order": "spins opposed in none of the Mn–Mn pairs at 3.57 Å, none at 3.59 Å and half at 6.16 Å", "energy_meV_per_magnetic_atom": 14.6}, {"order": "spins opposed in none of the Mn–Mn pairs at 3.57 Å, none at 3.59 Å and all at 6.16 Å", "energy_meV_per_magnetic_atom": 30}, {"order": "spins opposed in none of the Mn–Mn pairs at 3.57 Å, all at 3.59 Å and half at 6.16 Å", "energy_meV_per_magnetic_atom": 122}]}, "structure": {"cell": {"a": 10.464, "c": 3.587}, "sites": [["Mn", "4f", 0.1206, 0.1206, 0], ["O", "4g", 0.3961, 0.6039, 0], ["Cl", "4g", 0.1093, 0.8907, 0], ["Cl", "8i", 0.1108, 0.3296, 0]], "relaxed_in": "r²SCAN+U+rVV10 (U = 1.7 eV on Mn)", "starting_structure": "a calculated one from the Open Quantum Materials Database"}, "ground_state": {"method": "r²SCAN+U+rVV10", "program": "dft", "energy_above_hull_meV_per_atom": 271}, "notes_on_the_results": {"notes": ["By their coarse meshes of k-points, the list's energies can be several meV off.", "The pairs that O bridges at over 140° are Mn–O–Mn at 3.59 Å (164°).", "This is the lowest state found from 14 collinear starts. The list's distances and energies, per Mn, are from rougher runs with fewer k-points, on the structure relaxed from parallel spins. With the two compared states relaxed and with the full k-points, the best other state (spins opposed in none of the pairs at 3.57 Å, all at 3.59 Å and half at 6.16 Å) lies 4.5 meV per Mn higher. The list leaves out further states, from +79 up.", "The best other state, which lay at +122 meV per Mn in the rougher runs, has relaxed into a structure that differs from the ground state's by a strain of up to 1.0% and shifts of up to 0.23 Å. A start with parallel spins that is relaxed from there reaches no clearly lower form.", "The electrons with a U may settle in several states, and this is the lowest that a search found in this cell.", "It is a half-metal, with its gap in the minority spin.", "The crystal comes out as a metal with its U, which suits insulators: a U favours moments, and an order of charges or orbitals that would open a gap can be missed."]}}